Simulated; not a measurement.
{"formula": "PaHCl6", "space_group": "P-1", "property": "refractive index and optical absorption", "method": {"name": "r²SCAN+rVV10 by independent particles, moved to HSE06's gap, without excitons, local fields, phonons or spin–orbit coupling", "program": "dft", "known_error": "In our tests on 54 crystals with direct gaps over 1.2 eV, it missed the refractive index measured below the gap by 3% on average, while Abbe numbers were about a quarter too high, and absorption near the edge was often only half the measured."}, "notes": ["The onsets share the error of HSE06's gap. In our three tests on gaps that end in an empty f level, HSE06 without spin–orbit coupling lay 0 to 1.1 eV above the measured optical gap.", "Coordinates of k are in the reciprocal axes of the conventional cell.", "The remaining notes are on the crystal's structure and ground state.", "Few compounds of Pa have been made, so a missing competing phase is likelier than usual.", "Where empty 5f levels set the gap, that in r²SCAN+rVV10 can be far narrower than a hybrid functional's, and we haven't tested it against measurement.", "With spin–orbit coupling a gap in r²SCAN+rVV10 is usually too narrow, so it needn't be nearer the real one than the gap without."], "caution": "Some of these results are doubtful; see the notes after them.", "values": {"refractive_index_at_long_wavelengths": 1.84, "electronic_permittivity": 3.4, "refractive_index_at_589_nm": 1.89, "refractive_index_at_589_nm_by_polarisation": {"at 27° from a": 1.78, "at 26° from c": 1.9, "at 51° from b": 1.99}, "birefringence_at_long_wavelengths": 0.195, "birefringence_at_589_nm": 0.214, "abbe_number": 25, "onset_of_direct_absorption_at_1_per_μm_eV": 4.29, "onset_above_band_gap_eV": 0.2, "onset_of_direct_absorption_at_10_per_μm_eV": 4.4, "direct_absorption_at_589_nm_per_μm": 0, "efficiency_of_an_ideal_solar_cell_0.5_μm_thick_by_direct_absorption_percent": 0.0}, "structure": {"cell": {"a": 6.501, "b": 6.933, "c": 6.396, "alpha": 63.89, "beta": 59.55, "gamma": 61.17}, "sites": [["Pa", "1a", 0, 0, 0], ["H", "1c", 0, 0.5, 0], ["Cl", "2i", 0.0933, 0.7564, 0.389], ["Cl", "2i", 0.2217, 0.2822, 0.9241], ["Cl", "2i", 0.4129, 0.7584, 0.7505]], "relaxed_in": "r²SCAN+rVV10", "starting_structure": "a calculated one from the Alexandria database"}, "ground_state": {"method": "r²SCAN+rVV10", "program": "dft", "energy_above_hull_meV_per_atom": 29, "magnetic_order": "none"}, "notes_on_the_results": {"notes": ["Every transition is moved up by 1.34 eV, which makes the least direct gap 4.12 eV, as in HSE06. The band gap in HSE06 is 4.10 eV, and without phonons nothing is absorbed between the two.", "The transition across r²SCAN+rVV10's least direct gap, at a point near k = (−0.22, 0.09, 0.35), is forbidden or nearly so: its Kane energy 2|p|²/m is under 0.01 eV. No transition at that point up to 3.0 eV higher has a mean Kane energy of 1 eV.", "Some polarisation reaches 1 per μm at 4.15 eV, and at 4.47 eV all of them do, a spread of 0.32 eV. The first polarisation lies at 32° from c and the last at 28° from b, 90° apart. In between, the strongest absorption falls back to 0.57 per μm, at 4.25 eV.", "Up to 11 eV, the mean ε₂, smoothed by 0.1 eV, has peaks of 1.1 at 4.5 eV, 3.9 at 5.1 eV and 5.3 at 7.7 eV.", "Local fields would lower the index and the absorption most for light polarised perpendicular to its chains. If p, d or f levels of Pa form a band edge, spin–orbit coupling mixes them, which can brighten a weak or forbidden transition, though not one that parity forbids, and can shrink the spread between polarisations. r²SCAN+rVV10 misplaces the f levels of Pa, so the transitions from or to them are unreliable.", "Spin–orbit coupling, which is left out, narrows the least direct gap by 0.18 eV, and may move the onsets by as much."]}, "run_times": {"this_property": ["HSE06 single point with band energies (8 atoms, 48 k-points, bands at 5 k-points): 2.5 min on 16 vCPUs (Intel Xeon).", "r²SCAN+rVV10 single point with independent-particle optics (8 atoms, 100 k-points, 79 bands, k·p interpolation between the k-points): 32 s on 4 vCPUs (AMD EPYC).", "r²SCAN+rVV10 single point with independent-particle optics (8 atoms, 100 k-points, 1 k-point for the optics, 29 empty bands): 30 s on 4 vCPUs (AMD EPYC).", "Together these used 44 vCPU-minutes."]}}